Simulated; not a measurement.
{"formula": "RaOsO3", "space_group": "P6_3/mmc", "property": "magnetic ground state among collinear orders", "method": {"name": "r²SCAN", "program": "dft", "known_error": "On oxides and halides that come out as metals without a U in our tests, it told rightly whether a magnet has a net moment or is an antiferromagnet in 25 of 44, and gave moments to 32 of 38 that have no magnetic order."}, "notes": ["The moments are spins alone, and a site's is that within a sphere whose radius is about 0.4 of its atom's shortest bond. That holds only a third to three quarters of a 4d or 5d ion's spin.", "A label such as O1 counts that element's sites, in the structure's order.", "The values with spin–orbit coupling rest on a further run, with no atom moved and the spins started along c. All the others leave it out.", "Nearly all the compounds of Ra from which the hull is built are copies of like elements' compounds, so a missing competing phase is likelier than usual.", "Without a U, r²SCAN can turn an insulating oxide or halide with moments into a metal.", "The magnetic orders were compared without spin–orbit coupling, which is strong on Os, and can change which is lowest.", "r²SCAN can give a metal moments that are too large, or that the real one lacks, and can choose the wrong order."], "caution": "Some of these results are doubtful; see the notes after them.", "structure": {"cell": {"a": 5.857, "c": 9.612}, "sites": [["Ra", "2a", 0, 0, 0], ["Ra", "2c", "1/3", "2/3", 0.25], ["Os", "4f", "1/3", "2/3", 0.6179], ["O", "6g", 0.5, 0, 0], ["O", "6h", 0.8211, 0.6422, 0.25]], "relaxed_in": "r²SCAN", "starting_structure": "a guess, made by putting other elements into another crystal's structure, with its cell estimated from like compounds, by learned potentials and a fit to DFT's volumes"}, "values": {"magnetic_order": "antiferromagnetic", "kind_of_order_is_decided_in_this_method": true, "net_moment_μB_per_formula_unit": 0.0, "site_moments_μB": {"Os": [0.58, -0.58], "O1": [0.15, -0.15]}, "with_spin_orbit": {"sizes_of_spin_moments_μB": {"Os": 0.52}}, "without_it_on_the_same_k_points": {"sizes_of_spin_moments_μB": {"Os": 0.58}}, "list_of_orders": [{"order": "the ground state's order (spins opposed in all of the Os–Os pairs at 2.51 Å and none at 4.08 Å)", "energy_meV_per_magnetic_atom": -7.7}, {"order": "parallel spins", "energy_meV_per_magnetic_atom": 0}, {"order": "spins opposed in all of the Os–Os pairs at 2.51 Å and 1/3 at 4.08 Å", "energy_meV_per_magnetic_atom": 1.2}, {"order": "spins opposed in none of the Os–Os pairs at 2.51 Å and 1/3 at 4.08 Å (0.4 μB on Os)", "energy_meV_per_magnetic_atom": 9.0}]}, "ground_state": {"method": "r²SCAN", "program": "dft", "energy_above_hull_meV_per_atom": 41}, "notes_on_the_results": {"notes": ["By their coarse meshes of k-points, the list's energies can be several meV off.", "Another structure of this formula, one built by analogy with a form of BaRuO₃, in space group R-3m, lies 10 meV per atom below the crystal.", "Spins are opposed in all of the Os–Os pairs at 2.54 Å. The spins form (001) layers 2.3 to 2.5 Å apart, two up and two down. The pairs that O bridges at over 140° are Os–O–Os at 4.07 Å (180°), all parallel.", "This is the lowest state found from ten collinear starts. The list's distances and energies, per Os, are from rougher runs with fewer k-points, on the structure relaxed from parallel spins. With the two compared states relaxed and with the full k-points, this state lies 15.4 meV per Os below parallel spins. The list leaves out further states, from +27 up.", "By the formula's charges, its Os has four 5d electrons, and in an octahedron spin–orbit coupling usually leaves such an ion with no moment (J = 0). So the real crystal may well have no moments on Os, and no order of them. In our tests K₂OsBr₆ and Ba₂YIrO₆ kept their moments even with the coupling, though both are really non-magnetic (Warzanowski et al., doi:10.1103/PhysRevB.108.125120, 2023; and Hammerath et al., arXiv:1707.06027, 2017)."]}}